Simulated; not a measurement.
{"formula": "La3AuAl3Sn2", "space_group": "P-62m", "property": "electric field gradients and quadrupole couplings", "method": {"name": "r²SCAN", "program": "dft", "known_error": "These runs use's own PAW data, which differ from the ground state's."}, "notes": ["The gradients are for atoms at rest. Vzz is the tensor's principal value of largest size. A coupling is the size of eQVzz/h, for the isotope's tabulated quadrupole moment Q (Stone, IAEA, INDC(NDS)-0833, 2021).", "Spin–orbit coupling is left out, which can move the gradients at and beside Au and Sn. In our tests it moved some heavy elements' by next to nothing, and Bi's in Bi₂Se₃ by over half."], "caution": "Some of these results are doubtful; see the notes after them.", "structure": {"cell": {"a": 7.634, "c": 4.55}, "sites": [["La", "3f", 0.4, 0, 0], ["Au", "1a", 0, 0, 0], ["Al", "3g", 0.783, 0, 0.5], ["Sn", "2d", "1/3", "2/3", 0.5]], "relaxed_in": "r²SCAN", "starting_structure": "a calculated one from the Alexandria database"}, "values": {"sites": {"La": {"Vzz_1e21_V_per_m2": 4.14, "asymmetry": 0.71, "isotope": "139La", "quadrupole_coupling_size_MHz": 20.6, "highest_NQR_line_MHz": 4.18}, "Au": {"Vzz_1e21_V_per_m2": -5.6, "asymmetry": 0.0, "Vzz_axis": "along c", "isotope": "197Au", "quadrupole_coupling_size_MHz": 74.0, "highest_NQR_line_MHz": 37.0}, "Al": {"Vzz_1e21_V_per_m2": 1.15, "asymmetry": 0.09, "isotope": "27Al", "quadrupole_coupling_size_MHz": 4.06, "highest_NQR_line_MHz": 1.22}, "Sn": {"Vzz_1e21_V_per_m2": -23.2, "asymmetry": 0.0}}}, "ground_state": {"method": "r²SCAN", "program": "dft", "energy_above_hull_meV_per_atom": 113, "magnetic_order": "none"}, "notes_on_the_results": {"notes": ["By Löwdin's projections in the DFT code, Au's d orbitals hold 9.51 electrons, and dxy + dx²−y² − (dxz + dyz)/2 − dz² is +0.03, with z along the axis of Vzz. These counts move charge from anions to cations, so they compare only between sites with like neighbours, and to about 0.03 electron. A positive imbalance makes Vzz more positive, but uneven p orbitals, which aren't counted, often outweigh it.", "The gradient at Au is less sure than the known error says. Those of linear gold(I) were 11 to 38% too small, and those of square-planar gold(III) up to 1.9 mm/s off, most of all where the measured one is near zero.", "At La, Al and Sn, a coarser mesh of k-points may change the gradient by up to a quarter, or by 0.04 × 10²¹ V/m² where it is small."]}, "run_times": {"this_property": ["r²SCAN single point with electric field gradients (9 atoms, 2,178 k-points): 3.0 min on 4 vCPUs (Intel Xeon).", "r²SCAN single point with electric field gradients on a coarser k-mesh as a check (9 atoms, 1,134 k-points): 70 s on 4 vCPUs (Intel Xeon).", "r²SCAN single point (9 atoms, 539 k-points): 36 s on 4 vCPUs (AMD EPYC).", "Together these used 19 vCPU-minutes."]}}